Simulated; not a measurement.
{"formula": "CuZnF4", "space_group": "Cmmm", "property": "relaxed structure and formation energy", "method": {"name": "r²SCAN+U (U = 3 eV on Cu)", "program": "dft", "known_error": "On oxides, oxysalts and halides of mono- and divalent Cu in our tests, each left out of the fit of its elements' energies, it missed measured formation enthalpies by 0.02 eV per atom on average. Its competing phases and elements may have used any of our builds. Put on one zero, their energies agreed within 0.13 meV per atom in nine of ten, but about one magnetic run in fifty ended in another state."}, "notes": ["A learned potential took the relaxation's first steps, and DFT finished it. No distortion of lower symmetry was looked for, except any that an order of spins or orbitals brings, so the crystal may be unstable against one.", "The hull is built from a list of measured and predicted phases of these elements, in the same method. Most of those were relaxed by a learned potential and then loosely by DFT, which in a few left the potential's cell as it was.", "The energies of the metals with a U, and of O₂, F₂ and Cl₂, each have a shift that is fitted to measured formation enthalpies.", "A label such as F1 counts that element's sites, in the structure's order.", "The formation energy is relative to Cu's fitted energy, hcp Zn and F₂'s fitted energy.", "Its gap is called direct or indirect in the zone of the magnetic cell, which is twice as large as the crystal's primitive cell and folds its bands.", "In our tests on five chlorides and bromides, the gap in r²SCAN with a U was up to 1.5 eV too narrow. We have tested no fluoride, whose gap may be several eV too narrow.", "r²SCAN+U can choose the wrong magnetic order, or give one to a crystal that really has none."], "caution": "Some of these results are doubtful; see the notes after them.", "structure": {"cell": {"a": 6.573, "b": 6.41, "c": 3.222}, "sites": [["Cu", "2a", 0, 0, 0], ["Zn", "2c", 0.5, 0, 0.5], ["F", "4h", 0.2018, 0, 0.5], ["F", "4i", 0, 0.2961, 0]], "relaxed_in": "r²SCAN+U (U = 3 eV on Cu)", "before_relaxation": {"source": "a calculated one from the Open Quantum Materials Database", "space_group": "Cmmm", "cell": {"a": 6.408, "b": 6.435, "c": 3.183}, "sites": [["Cu", "2a", 0, 0, 0], ["Zn", "2c", 0.5, 0, 0.5], ["F", "4h", 0.1946, 0, 0.5], ["F", "4i", 0, 0.3018, 0]]}}, "values": {"formation_energy_eV_per_atom": -2.227, "energy_above_hull_meV_per_atom": 14, "band_gap_eV": 2.4, "gap_is_direct": true, "least_direct_gap_eV": 2.4, "density_g_per_cm3": 5.01, "volume_Å3_per_atom": 11.31, "magnetic_order": "antiferromagnetic", "kind_of_order_is_decided_in_this_method": true, "net_moment_μB_per_formula_unit": 0.0, "dimensions_of_bonding": 3, "is_polar": false, "nearest_neighbours_Å": {"Cu–F": 1.9, "Zn–F": 1.96}, "neighbours": {"Cu": "6 F (2 at 1.90 and 4 at 2.09 Å) [CuF₆ octahedron, angles 79 to 101°]", "Zn": "6 F (2 at 1.96 and 4 at 2.07 Å) [ZnF₆ octahedron, angles 78 to 102°]", "F1": "1 Zn at 1.96 Å and 2 Cu at 2.09 Å", "F2": "1 Cu at 1.90 Å and 2 Zn at 2.07 Å"}, "shortest_distances_of_other_pairs_Å": {"Cu–Cu": 3.22, "Zn–Zn": 3.22, "Cu–Zn": 3.59}, "lowest_mixture_of_other_formulas": [{"formula": "CuF2", "space_group": "P2_1/c", "share_of_atoms": 0.5, "formation_energy_eV_per_atom": -1.878, "structure_is_from": "the Materials Project"}, {"formula": "ZnF2", "space_group": "P4_2/mnm", "share_of_atoms": 0.5, "formation_energy_eV_per_atom": -2.605, "structure_is_from": "the Materials Project"}], "energy_above_that_mixture_meV_per_atom": 14}, "notes_on_the_results": {"notes": ["Through its 6 F, Cu shares edges with 2 Cu, and corners with 8 Zn. Through its 6 F, Zn shares edges with 2 Zn, and corners with 8 Cu.", "Another structure of this formula, one from the Materials Project in space group C2/c, lies 20 meV per atom above the crystal.", "Occupations of the d shells' natural orbitals, out of 1 for each spin, with U = 3 eV on Cu: Cu, majority 1.00, 0.99 × 4 and minority 1.00 × 4, 0.18.", "The electrons with a U may settle in several states, and this is the lowest that a search found in this cell."]}, "run_times": {"relaxation_and_ground_state": ["The learned potential PET-MAD, first guess at the structure, which DFT may not use (6 atoms): 10 s on 4 vCPUs (AMD EPYC).", "r²SCAN+U single point, 13 runs: from 4 s (6 atoms, 128 k-points, light settings) to 19 s (24 atoms, 32 k-points, spin-polarised, light settings) on 4 vCPUs (AMD EPYC), summing to 2.1 min.", "r²SCAN+U single point (12 atoms, 256 k-points, spin-polarised): 13 s on 16 vCPUs (AMD EPYC).", "r²SCAN+U search for the lowest filling of the orbitals, 2 runs (spin-polarised, light settings): 10 s (12 atoms, 30 k-points) and 12 s (6 atoms, 54 k-points) on 4 vCPUs (AMD EPYC).", "r²SCAN+U relaxation (6 atoms, 128 k-points, spin-polarised, 6 steps): 17 s on 4 vCPUs (AMD EPYC).", "r²SCAN+U single point with band energies, 3 runs (12 atoms, 256 k-points, spin-polarised): from 13 s (bands at 20 k-points) to 17 s (bands at 147 k-points) on 16 vCPUs (AMD EPYC), summing to 45 s.", "Together these used 27 vCPU-minutes."]}}